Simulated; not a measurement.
{"formula": "Sr6MnO8", "space_group": "Fm-3m", "property": "magnetic ground state among collinear orders", "method": {"name": "r²SCAN+U (U = 1.7 eV on Mn)", "program": "dft", "known_error": "On oxides and halides with a U in our tests, it told rightly whether a magnet has a net moment or is an antiferromagnet in 158 of 184, missed measured ordered moments by 0.3 μB on average, and gave an order to 10 of 11 that really have none. Its competing phases and elements may have used any of our builds. Put on one zero, their energies agreed within 0.13 meV per atom in nine of ten, but about one magnetic run in fifty ended in another state."}, "notes": ["The moments are spins alone, and a site's is that within a sphere whose radius is about 0.4 of its atom's shortest bond.", "A label such as O2 counts that element's sites, in the structure's order.", "In our tests on oxides, the gap in r²SCAN with a U missed measured ones by 0.5 eV on average, and was about as often too wide as too narrow."], "caution": "Some of these results are doubtful; see the notes after them.", "structure": {"cell": {"a": 9.996}, "sites": [["Sr", "24d", 0, 0.25, 0.25], ["Mn", "4a", 0, 0, 0], ["O", "8c", 0.25, 0.25, 0.25], ["O", "24e", 0.201, 0, 0]], "relaxed_in": "r²SCAN+U (U = 1.7 eV on Mn)", "starting_structure": "a guess, made by putting other elements into another crystal's structure, and relaxing or resizing it with learned potentials"}, "values": {"magnetic_order": "antiferromagnetic", "kind_of_order_is_decided_in_this_method": true, "net_moment_μB_per_formula_unit": 0.0, "site_moments_μB": {"Mn": [2.86, -2.86], "O2": [0.03, -0.03]}, "list_of_orders": [{"order": "the ground state's order (spins opposed in 2/3 of the Mn–Mn pairs at 7.07 Å)", "energy_meV_per_magnetic_atom": -0.5}, {"order": "spins opposed in half of the Mn–Mn pairs at 7.07 Å", "energy_meV_per_magnetic_atom": -0.4}, {"order": "parallel spins", "energy_meV_per_magnetic_atom": 0}, {"order": "no moments", "energy_meV_per_magnetic_atom": 3759}]}, "ground_state": {"method": "r²SCAN+U", "program": "dft", "energy_above_hull_meV_per_atom": 98}, "notes_on_the_results": {"notes": ["By their coarse meshes of k-points, the list's energies can be several meV off.", "Spins are opposed in 2/3 of the Mn–Mn pairs at 7.07 Å and in none at 10.00 Å. The spins form alternating (100) layers, 5.0 Å apart. With its spins parallel, the net moment is 3.00 μB per formula unit, which counts the spin outside the spheres too. The spins lie 7.1 Å or more apart and hardly couple, so they would be paramagnetic at all but the lowest temperatures.", "This is the lowest state found from four collinear starts. The list's distances and energies, per Mn, are from rougher runs with fewer k-points, on the structure relaxed from parallel spins. With the full k-points, and relaxed only where that promised a gain, this state lies 0.5 meV per Mn below parallel spins. Relaxing this order promised next to no gain, so its structure is the one to which the parallel start relaxed. In the list, the state at +3759 is a metal."]}}